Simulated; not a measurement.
{"formula": "Hf2Fe3Si", "space_group": "P6_3/mmc", "property": "Bader charges", "method": {"name": "r²SCAN, with Bader's analysis of the density", "program": "our DFT code", "known_error": "In our tests on over 100 crystals, our DFT code's and VASP's mean charges of an element differed by 0.01 e in the median, and by about 0.3 e at most, in perchlorates, where our DFT code's match a calculation with all the electrons."}, "notes": ["A Bader charge is not an oxidation state: in a salt it's usually smaller, and in an alloy it also counts how the atoms share the space.", "Our own script averages the atoms' charges, and gives any maximum of the density on a bond between two like atoms of a non-metal or metalloid to those atoms.", "Electrons between the atoms, as in an electride, count as an atom's unless the density has a maximum there.", "The values leave out spin–orbit coupling.", "The remaining notes are on the crystal's structure and ground state.", "r²SCAN can give a metal moments that are too large, or that the real one lacks, and can choose the wrong order."], "values": {"mean_charges_e": {"Hf": 1.38, "Fe": -0.6, "Si": -0.94}, "mean_basin_volumes_Å3": {"Hf": 13.7, "Fe": 13.8, "Si": 16.2}}, "structure": {"cell": {"a": 4.936, "c": 8.052}, "sites": [["Hf", "4f", "1/3", "2/3", 0.0636], ["Fe", "6h", 0.8303, 0.6606, 0.25], ["Si", "2a", 0, 0, 0]], "relaxed_in": "r²SCAN", "starting_structure": "a calculated one from the Materials Project"}, "ground_state": {"method": "r²SCAN", "program": "our DFT code", "energy_above_hull_meV_per_atom": 0, "magnetic_order": "ferromagnetic"}, "run_times": {"this_property": ["Our DFT code, r²SCAN single point with Bader charges (12 atoms, 600 k-points, spin-polarised): 30 s on 16 vCPUs (AMD EPYC)."]}}